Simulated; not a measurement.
{"formula": "CaTiSiO5", "space_group": "C2/c", "property": "relaxed structure and ground state", "method": {"name": "PBE", "program": "dft", "in_general": "The crystal is relaxed with density functional theory in a plane-wave PAW code, using PBE, a GGA functional, with spin. DFT starts from a learned potential's guess (PET-MAD or PET-OMat) where that lies near the starting structure, and from the starting structure too where the guess goes far. A few collinear magnetic orders are tried wherever a moment survives, and the relaxation keeps the starting symmetry unless such an order lowers it. All this is at 0 K, for perfectly ordered crystals, without zero-point energy, spin–orbit coupling, a Hubbard U or long-range dispersion forces."}, "structure": {"cell": {"a": 6.663, "b": 8.758, "c": 7.121, "beta": 114.09}, "sites": [["Ca", "4e", 0, 0.3278, 0.25], ["Ti", "4a", 0, 0, 0], ["Si", "4e", 0, 0.6799, 0.25], ["O", "4e", 0, 0.0687, 0.25], ["O", "8f", 0.0987, 0.2137, 0.6152], ["O", "8f", 0.1863, 0.4372, 0.9074]], "relaxed_in": "PBE", "starting_structure": "a calculated one from the Materials Project", "before_relaxation": {"space_group": "C2/c", "cell": {"a": 6.637, "b": 8.791, "c": 7.118, "beta": 113.81}, "sites": [["Ca", "4e", 0, 0.3293, 0.25], ["Ti", "4a", 0, 0, 0], ["Si", "4e", 0, 0.6809, 0.25], ["O", "4e", 0, 0.0692, 0.25], ["O", "8f", 0.1004, 0.2129, 0.6161], ["O", "8f", 0.1856, 0.4358, 0.9088]]}}, "values": {"volume_Å3_per_atom": 11.85, "density_g_per_cm3": 3.43, "formation_energy_eV_per_atom": -3.038, "band_gap_eV": 2.98, "least_direct_gap_eV": 3.09, "magnetic_order": "none"}, "measured": ["Measured at 298 K, in space group P2_1/c: a = 6.562 Å, b = 8.714 Å, c = 7.068 Å and β = 113.82° (Taylor and Brown, American Mineralogist 61, 435, 1976; COD 9000509). The relaxed volume is 2.6% larger. The relaxed crystal is more symmetric than the measured one: its cell's shape differs by strains of up to 0.7%, and its atoms are displaced by up to 0.10 Å. The measured crystal has twice as many atoms in its primitive cell."], "notes_on_the_results": {"notes": ["Relaxed CaTiSiO₅: space group C2/c, 16 atoms in the primitive cell, 11.85 Å³ per atom, 3.43 g/cm³", "Neighbours: Ca has 7 O at 2.27 to 2.61 Å [2 more O at 3.30 Å]. Ti has 6 O (2 at 1.88, 2 at 2.00 and 2 at 2.04 Å) [TiO₆ octahedron]. Si has 4 O at 1.65 Å [SiO₄ tetrahedron, angles 103 to 112°]. O1 has 2 Ti at 1.88 Å (143° apart) and 1 Ca at 2.27 Å. O2 has 1 Si at 1.65 Å, 1 Ti at 2.04 Å (Si–O–Ti 128°) and 2 Ca at 2.47 and 2.61 Å. O3 has 1 Si at 1.65 Å, 1 Ti at 2.00 Å (Si–O–Ti 142°) and 1 Ca at 2.43 Å. The shortest Ca–Si distance is 3.08 Å, Ti–Si 3.32 Å, Ca–Ti 3.38 Å, Ti–Ti 3.56 Å, Si–Si 3.95 Å and Ca–Ca 3.99 Å.", "Formation energy: −3.038 eV per atom, from fcc Ca (space group Fm-3m), hcp Ti (space group P6_3/mmc), Si (space group Fd-3m) and O₂ molecules.", "Magnetism: no moments survive from a start with parallel spins.", "Band gap (PBE): 2.98 eV, indirect, from a point near k = (0.39, 0, −0.23) to Γ. The least direct gap is 3.09 eV, at a point near k = (0.24, 0, −0.03). Here k is in the reciprocal axes of the conventional cell."]}, "run_times": {"this_calculation": ["The learned potential PET-MAD, first guess at the structure, which DFT may not use (16 atoms): 13 s on 4 vCPUs (AMD EPYC).", "PBE single point, 2 runs (16 atoms): 33 s (48 k-points, spin-polarised) and 45 s (245 k-points) on 4 vCPUs (Intel Xeon).", "PBE relaxation (16 atoms, 48 k-points, 6 steps): 43 s on 4 vCPUs (Intel Xeon).", "PBE single point with band energies, 3 runs (16 atoms, 48 k-points): from 18 s (bands at 25 k-points) to 51 s (bands at 109 k-points) on 4 vCPUs (Intel Xeon), summing to 97 s.", "Together these used 15 vCPU-minutes."]}}